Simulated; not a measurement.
{"formula": "Mg2ZrRh3", "space_group": "P4/mmm", "property": "relaxed structure and formation energy", "method": {"name": "r²SCAN", "program": "dft", "known_error": "On alloys and other crystals with few anions or none in our tests, it missed measured formation enthalpies by 0.05 eV per atom and volumes by 1.5% on average. Its competing phases and elements may have used any of our builds. Put on one zero, their energies agreed within 0.13 meV per atom in nine of ten, but about one magnetic run in fifty ended in another state."}, "notes": ["A learned potential took the relaxation's first steps, and DFT finished it. No distortion of lower symmetry was looked for, except any that an order of spins or orbitals brings, so the crystal may be unstable against one.", "The hull is built from a list of measured and predicted phases of these elements, in the same method. Most of those were relaxed by a learned potential and then loosely by DFT, which in a few left the potential's cell as it was.", "In our tests the cohesive energies of 22 transition metals missed by 0.4 eV per atom on average, and a compound carries its elements' errors in proportion.", "The states at the Fermi level are averaged over about 0.1 eV.", "A label such as Rh1 counts that element's sites, in the structure's order.", "The formation energy is relative to hcp Mg, ω-Zr (lower in r²SCAN than its usual form) and fcc Rh."], "values": {"formation_energy_eV_per_atom": -0.718, "energy_above_hull_meV_per_atom": 43, "cohesive_energy_eV_per_atom": 4.96, "band_gap_eV": 0.0, "states_at_fermi_level_per_eV_per_atom": 0.3, "unenhanced_sommerfeld_coefficient_mJ_per_K2_per_mol_of_atoms": 0.71, "density_g_per_cm3": 7.84, "volume_Å3_per_atom": 15.83, "magnetic_order": "none", "dimensions_of_bonding": 3, "is_polar": false, "nearest_neighbours_Å": {"Mg–Rh": 2.69, "Zr–Rh": 2.75}, "neighbours": {"Mg": "8 Rh (4 at 2.69 and 4 at 2.79 Å), 5 Mg (1 at 2.90 and 4 at 3.20 Å) and 1 Zr at 3.19 Å", "Zr": "8 Rh at 2.75 Å, 2 Mg at 3.19 Å and 4 Zr at 3.20 Å", "Rh1": "8 Mg at 2.69 Å and 2 Rh at 3.08 Å", "Rh2": "4 Zr at 2.75 Å, 4 Mg at 2.79 Å and 6 Rh (1 at 3.08, 1 at 3.11 and 4 at 3.20 Å)"}, "lowest_mixture_of_other_formulas": [{"formula": "Mg3ZrRh4", "space_group": "P4/mmm", "share_of_atoms": 0.667, "formation_energy_eV_per_atom": -0.708, "structure_is_from": "OQMD"}, {"formula": "MgZrRh2", "space_group": "Fm-3m", "share_of_atoms": 0.333, "formation_energy_eV_per_atom": -0.85, "structure_is_from": "the Materials Project"}], "energy_above_that_mixture_meV_per_atom": 37}, "structure": {"cell": {"a": 3.201, "c": 9.27}, "sites": [["Mg", "2g", 0, 0, 0.3438], ["Zr", "1a", 0, 0, 0], ["Rh", "1d", 0.5, 0.5, 0.5], ["Rh", "2h", 0.5, 0.5, 0.1679]], "relaxed_in": "r²SCAN", "before_relaxation": {"source": "a calculated one from the Alexandria database", "space_group": "P4/mmm", "cell": {"a": 3.227, "c": 9.338}, "sites": [["Mg", "2g", 0, 0, 0.344], ["Zr", "1a", 0, 0, 0], ["Rh", "1d", 0.5, 0.5, 0.5], ["Rh", "2h", 0.5, 0.5, 0.1684]]}}, "notes_on_the_results": {"notes": ["The crystal lies 43 meV per atom above another structure of this formula, one built by analogy with a form of ScMg₂Rh₃, in space group P-3m1. That structure has a formation energy of −0.762 eV per atom and 15.7 Å³ per atom, and is listed with 6 atoms in its primitive cell. On its own mesh of k-points, that structure's gap is zero in r²SCAN.", "No lower state came from starting with parallel spins."]}, "run_times": {"relaxation_and_ground_state": ["The learned potential PET-MAD, first guess at the structure, which DFT may not use (6 atoms): 9 s on 4 vCPUs (AMD EPYC).", "r²SCAN single point, 5 runs (6 atoms): from 7 s (100 k-points, spin-polarised) to 16 s (968 k-points) on 4 vCPUs (Intel Xeon), summing to 53 s.", "r²SCAN relaxation (6 atoms, 384 k-points, 4 steps): 17 s on 4 vCPUs (Intel Xeon).", "r²SCAN single point with band energies (6 atoms, 432 k-points, bands at 211 k-points): 13 s on 4 vCPUs (Intel Xeon).", "Together these used 6.1 vCPU-minutes."]}}